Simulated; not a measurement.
{"formula": "BaCuAs", "space_group": "I4_1md", "property": "electric field gradients and quadrupole couplings", "method": {"name": "r²SCAN+rVV10", "program": "dft", "known_error": "In our tests on 74 crystals, 83 quadrupole couplings of various elements lay typically 10% from the measured ones, and within 25% four times in five, though small ones can be far off."}, "notes": ["The gradients are for atoms at rest. Vzz is the tensor's principal value of largest size. A coupling is the size of eQVzz/h, for the isotope's tabulated quadrupole moment Q (Stone, IAEA, INDC(NDS)-0833, 2021)."], "caution": "The crystal's structure or ground state is in some doubt; see the notes after the results.", "values": {"sites": {"Ba": {"Vzz_1e21_V_per_m2": -7.89, "asymmetry": 0.37, "isotope": "137Ba", "quadrupole_coupling_size_MHz": 45.0, "highest_NQR_line_MHz": 23.0}, "Cu": {"Vzz_1e21_V_per_m2": 11.4, "asymmetry": 0.06, "Vzz_axis": "at right angles to c", "isotope": "63Cu", "quadrupole_coupling_size_MHz": 60.4, "highest_NQR_line_MHz": 30.2}, "As": {"Vzz_1e21_V_per_m2": -12.9, "asymmetry": 0.16, "isotope": "75As", "quadrupole_coupling_size_MHz": 97.1, "highest_NQR_line_MHz": 48.7}}}, "structure": {"cell": {"a": 4.437, "c": 14.918}, "sites": [["Ba", "4a", 0, 0, 0], ["Cu", "4a", 0, 0, 0.4145], ["As", "4a", 0, 0, 0.582]], "relaxed_in": "r²SCAN+rVV10", "starting_structure": "a calculated one from the Alexandria database"}, "ground_state": {"method": "r²SCAN+rVV10", "program": "dft", "energy_above_hull_meV_per_atom": 42, "magnetic_order": "none"}, "notes_on_the_results": {"notes": ["Among the atoms of Cu, Vzz lies along 2 different directions.", "By Löwdin's projections, Cu's d orbitals hold 9.77 electrons, and dxy + dx²−y² − (dxz + dyz)/2 − dz² is 0.00, with z along the axis of Vzz. These counts move charge from anions to cations, so they compare only between sites with like neighbours, and to about 0.03 electron. A positive imbalance makes Vzz more positive, but uneven p orbitals, which aren't counted, often outweigh it.", "The remaining notes are on the crystal's structure and ground state.", "The crystal lies 42 meV per atom above another structure of this formula, one from the Materials Project in space group P6_3/mmc.", "In r²SCAN+rVV10, a gap as narrow as this crystal's is often half the real one, or less."]}, "run_times": {"this_property": ["r²SCAN+rVV10 single point with electric field gradients (6 atoms, 243 k-points): 30 s on 4 vCPUs (Intel Xeon).", "r²SCAN+rVV10 single point (6 atoms, 243 k-points): 34 s on 4 vCPUs (Intel Xeon).", "Together these used 4.3 vCPU-minutes."]}}